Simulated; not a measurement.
{"subject": "Diffusion of one Pt adatom on Os(0001)", "series": ["Adatoms on Os(0001), in which the adatom changes", "Pt adatoms on metals' close-packed faces, in which the substrate's metal changes"], "substrate": "The cell has Os₆₄ and one adatom, in 10.92 × 10.92 Å at 60°, and is 22.0 Å high. It was cut from the hcp crystal (a = 2.731 Å in r²SCAN+rVV10, and r²SCAN+rVV10's c/a of 1.578), with close-packed rows along x, and its lowest 32 atoms are held. The clean slab was relaxed in each semilocal method, also from one random shake, which found nothing lower by over 0.02 eV. No other reconstruction was tried, whatever the real face does.", "method": {"r²SCAN+rVV10": "Plane-wave PAW in the DFT code, with a cutoff of 570 eV (the middle of a smooth one), 3 × 3 k-points centred on Γ, Gaussian smearing of 0.15 eV extrapolated to zero, and a dipole correction. Sites and saddles were run without spin, unless a test of each found a lower magnetic state. Each site and saddle is converged to 0.03 eV/Å on DFT's own forces, and each saddle's DFT curvature along its path is negative or nearly zero, unless a doubt says otherwise. Forces had an SCF tolerance of 1e-6 eV an atom, which is looser than the default. Each energy had the default, and the program's search for lower electronic states.", "PBEsol": "Converged in the same way at its own lattice constant (-0.1%), with a cutoff of 420 eV. Its points began at r²SCAN+rVV10's, and it had no search of its own for other sites or paths.", "RPBE": "Converged in the same way at its own lattice constant (+1.2%), with a cutoff of 420 eV. Its points began at r²SCAN+rVV10's, and it had no search of its own for other sites or paths.", "search": "The learned potential PET-MAD-S v1.6.0, corrected to this case's 17 r²SCAN+rVV10 points, proposed the structures. From 6 unlike places it found 2 sites and traced 2 paths between sites, and 4 exchanges with one surface atom, of which DFT followed the lowest if it came within about 0.6 eV of the hops. Every energy here is DFT's, but which sites a saddle joins, and the stability of each point in other directions, rest on that corrected potential. An exchange that DFT didn't follow can still end far below the adatom's lowest site.", "left_out": "The energies have no zero-point or thermal part, and no spin–orbit coupling. The cell is neutral, and the surface has no defects but those named."}, "known_errors": ["Against 87 measured barriers on flat faces, mostly of metals, r²SCAN+rVV10's median error is 26% (0.08 eV), more often too high than too low, which misses our mark of 20%. Between cases that share an adatom or a substrate and differ by over 0.1 eV, it has the right order in 169 of 186 pairs, with a mean error of 47% of the mean difference. The measurements have errors too, and those of different laboratories sometimes differ severalfold. On the 67 that all three have, the median errors are 25% in r²SCAN+rVV10, 26% in PBEsol and 19% in RPBE.", "Against 26 measured adsorption energies of metal atoms, nearly all on metals, r²SCAN+rVV10's median error is 26% (0.53 eV; always guessing the measured median gives 15%), and it binds too strongly in 21. That misses our mark of 10%.", "A harder search from other starts, begun on another potential, was made for 24 random cases of this sort. It changed none of 31 barriers by over 0.03 eV, and 2 more had a value in only one of the searches. Rearranged structures are only met by chance, and it met one over 0.1 eV below the usual search's lowest in 1 of those cases. In one its lowest site was 1.6 eV (20%) higher.", "In 15 random cases on flat metals, two more layers with a finer k-mesh and more vacuum changed barriers by a mean of 0.01 eV (2% of their mean size) and at most 0.03 eV, and adsorption energies by a mean of 0.04 eV (1% or less of their mean size) and at most 0.14 eV. In 1 case the larger cell gave no barrier. In one more the two cells' lowest sites were unlike structures, 2.8 eV apart.", "In 11 random cases on flat metals, a wider cell changed barriers by a mean of 0.01 eV (3% of their mean size) and at most 0.07 eV, and adsorption energies by a mean of 0.04 eV (1% of their mean size) and at most 0.11 eV. In one more the two cells' lowest sites were unlike structures, 1.1 eV apart."], "meanings": "An adsorption energy is from the clean slab and the free atom, and is negative where the atom binds. A barrier for hopping is the highest saddle on the lowest route that was found from the adatom's lowest site to a copy of it, less that site's energy. A structure counts as rearranged, and not as a site, if an atom of the slab has left its place, or if the adatom lies over 2 Å below where it would touch the slab from above (by covalent radii).", "energies_eV": {"barrier for hopping, in the easiest direction": {"r²SCAN+rVV10": 0.376, "PBEsol": 0.358, "RPBE": 0.315}, "adsorption energy": {"r²SCAN+rVV10": -5.873, "PBEsol": -6.119, "RPBE": -4.922}}, "agreement_between_methods": ["The barrier for hopping spans 0.061 eV among these 3 methods, or 17% of their mean size.", "The adsorption energy spans 1.197 eV among these 3 methods, or 21% of their mean size.", "They agree on the sign of each energy that more than one of them gives."], "rates_per_second": {"about": "At 25, 100, 250 and 400 °C, for crossing one copy of that saddle from the site that its barrier counts from, by transition-state theory with no tunnelling or recrossing. Every method takes r²SCAN+rVV10's prefactors, which treat the adatom alone, on a held slab, as a quantum harmonic oscillator. The prefactors haven't been checked against measurements, and an error of 0.1 eV in a barrier changes a rate 49-fold at 25 °C and 5.6-fold at 400 °C.", "hopping, in the easiest direction": {"prefactor": "2.1e12, 2.1e12, 2.1e12, 2.1e12 (from vibrations of 2.3, 2.3 and 4.5 THz at the site, and 2.5 and 4.6 THz across the saddle)", "r²SCAN+rVV10": "9.4e5, 1.8e7, 5.1e8, 3.2e9", "PBEsol": "1.9e6, 3.1e7, 7.5e8, 4.4e9", "RPBE": "1.0e7, 1.2e8, 2.0e9, 9.3e9", "fastest_over_slowest": "11, 6.7, 3.9, 2.9"}}, "routes_in_r²SCAN+rVV10": {"barrier for hopping, in the easiest direction": "Routes of this height span the whole plane. On the corrected potential one of them has 2 moves, of 1.6 and 1.6 Å, and advances by (-1.4, -2.4) Å."}, "sites_and_saddles_in_r²SCAN+rVV10": {"lowest site": {"place": "an hcp hollow (above an atom of the second layer)", "nearest_neighbours_A": "3 Os at 2.53", "height_over_the_clean_slab's_outermost_atom_A": 1.92, "most_displaced_atom_of_the_slab": "Os, by 0.14 Å", "adatom's_Bader_charge_e": -0.36, "adatom's_Hirshfeld_moment_muB": 0.0, "change_in_the_work_function_eV": -0.38, "atoms_around_the_adatom_A": "Pt 0.00 0.00 0.00; Os 1.48 -0.85 -1.87; Os -1.48 -0.85 -1.87; Os 0.00 1.71 -1.87; Os -2.75 1.59 -1.92; Os 0.00 -3.18 -1.92; Os 2.76 1.59 -1.92; Os 0.00 0.00 -4.00"}, "saddle of the hop": {"energy_over_the_lowest_site_eV": 0.376, "place": "a bridge", "nearest_neighbours_A": "2 Os at 2.49", "height_over_the_clean_slab's_outermost_atom_A": 2.04, "most_displaced_atom_of_the_slab": "Os, by 0.10 Å", "adatom's_Bader_charge_e": -0.33, "adatom's_Hirshfeld_moment_muB": 0.0, "change_in_the_work_function_eV": -0.36, "adatom's_rough_share_of_the_motion_along_the_path": 0.97, "atoms_around_the_adatom_A": "Pt 0.00 0.00 0.00; Os 0.65 -1.30 -2.02; Os -0.80 1.21 -2.02; Os 1.92 1.11 -2.01; Os -2.15 -1.24 -2.02; Os 0.58 3.51 -2.04; Os 3.33 -1.25 -2.04"}, "other site 1": {"energy_over_the_lowest_site_eV": 0.246, "place": "an fcc hollow (above no atom of the second layer)", "nearest_neighbours_A": "3 Os at 2.58", "height_over_the_clean_slab's_outermost_atom_A": 2.07, "most_displaced_atom_of_the_slab": "Os, by 0.04 Å", "adatom's_Bader_charge_e": -0.32, "adatom's_Hirshfeld_moment_muB": 0.0, "change_in_the_work_function_eV": -0.39, "atoms_around_the_adatom_A": "Pt 0.00 0.00 0.00; Os 1.37 0.80 -2.03; Os -0.01 -1.59 -2.03; Os -1.38 0.79 -2.03; Os 2.75 -1.59 -2.07; Os 0.00 3.18 -2.07; Os -2.75 -1.59 -2.07"}}, "clean_surface": {"work_function_eV": {"r²SCAN+rVV10": 5.48, "PBEsol": 5.47, "RPBE": 5.2}, "top_layer's_d_band_centre_from_the_Fermi_level_eV": {"r²SCAN+rVV10": {"Os": -1.7}}}, "free_atom": {"moment_muB": {"r²SCAN+rVV10": 2.0, "PBEsol": 2.0, "RPBE": 2.0}, "has_fractional_occupations_in": ["PBEsol"]}, "run_times": ["r²SCAN+rVV10 relaxation of a bulk metal in the DFT code (2 atoms): 18 s on 8 vCPUs (AMD EPYC).", "r²SCAN+rVV10 relaxation of a clean slab (64 atoms): 483 s on 16 vCPUs (AMD EPYC).", "search for sites and paths on the learned potential PET-MAD-S v1.6.0 (65 atoms): 119 s on 8 vCPUs (Intel Xeon).", "r²SCAN+rVV10 single points that steer the search in the DFT code, 3 runs (65 atoms): 12 to 21 s each on one H100.", "search for sites and paths on the learned potential PET-MAD-S v1.6.0, corrected to the DFT points so far, 2 runs (65 atoms): 145 to 178 s each on 8 vCPUs (Intel Xeon).", "r²SCAN+rVV10 points that settle a minimum, and its search for lower states, in the DFT code, 2 runs (65 atoms): 57 to 89 s each on one H100.", "r²SCAN+rVV10 points that settle a saddle, and its search for lower states, in the DFT code (65 atoms): 61 s on one H100.", "r²SCAN+rVV10 single point of a clean slab, with the search for lower states, in the DFT code (64 atoms): 1,715 s on 16 vCPUs (Intel Xeon).", "r²SCAN+rVV10 states of a free atom in the DFT code (1 atoms): 323 s on 8 vCPUs (AMD EPYC).", "r²SCAN+rVV10 single points for the adatom's vibrations in the DFT code, 2 runs (65 atoms): 26 to 30 s each on one H100.", "PBEsol relaxation of a bulk metal in the DFT code (2 atoms): 9 s on 8 vCPUs (AMD EPYC).", "PBEsol relaxation of a clean slab, 2 runs (64 atoms): 23 to 319 s each on 16 vCPUs (AMD EPYC).", "PBEsol single point of a clean slab, with the search for lower states, in the DFT code (64 atoms): 318 s on 16 vCPUs (AMD EPYC).", "PBEsol states of a free atom in the DFT code (1 atoms): 16 s on 8 vCPUs (AMD EPYC).", "PBEsol points that settle a minimum, and its search for lower states, in the DFT code, 2 runs (65 atoms): 25 to 42 s each on one H100.", "PBEsol points that settle a saddle, and its search for lower states, in the DFT code (65 atoms): 30 s on one H100.", "RPBE relaxation of a bulk metal in the DFT code (2 atoms): 9 s on 8 vCPUs (AMD EPYC).", "RPBE relaxation of a clean slab, 2 runs (64 atoms): 32 to 323 s each on 16 vCPUs (AMD EPYC).", "RPBE single point of a clean slab, with the search for lower states, in the DFT code (64 atoms): 361 s on 16 vCPUs (AMD EPYC).", "RPBE states of a free atom in the DFT code (1 atoms): 24 s on 8 vCPUs (AMD EPYC).", "RPBE points that settle a minimum, and its search for lower states, in the DFT code, 2 runs (65 atoms): 35 to 44 s each on one H100.", "RPBE points that settle a saddle, and its search for lower states, in the DFT code (65 atoms): 29 s on one H100."]}